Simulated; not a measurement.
{"formula": "La3MnPt8", "space_group": "R3m", "property": "Bader charges", "method": {"name": "r²SCAN, with Bader's analysis of the density", "program": "our DFT code", "known_error": "In our tests on over 100 crystals, our DFT code's and VASP's mean charges of an element differed by 0.01 e in the median, and by about 0.3 e at most, in perchlorates, where our DFT code's match a calculation with all the electrons."}, "notes": ["Sites are numbered by element in the order of the structure's list, and are given only where an element's atoms differ by 0.05 e or more.", "A Bader charge is not an oxidation state: in a salt it's usually smaller, and in an alloy it also counts how the atoms share the space.", "Our own script averages the atoms' charges, and gives any maximum of the density on a bond between two like atoms of a non-metal or metalloid to those atoms.", "Electrons between the atoms, as in an electride, count as an atom's unless the density has a maximum there.", "The values leave out spin–orbit coupling.", "The remaining notes are on the crystal's structure and ground state.", "r²SCAN can give a metal moments that are too large, or that the real one lacks, and can choose the wrong order."], "caution": "The crystal's structure or ground state is in some doubt; see the notes after the results.", "structure": {"cell": {"a": 5.48, "c": 26.771}, "sites": [["La", "3a", 0, 0, 0], ["La", "3a", 0, 0, 0.1289], ["La", "3a", 0, 0, 0.5158], ["Mn", "3a", 0, 0, 0.6446], ["Pt", "3a", 0, 0, 0.317], ["Pt", "3a", 0, 0, 0.8177], ["Pt", "9b", 0.1672, 0.8328, 0.4], ["Pt", "9b", 0.1674, 0.8326, 0.9019]], "relaxed_in": "r²SCAN", "starting_structure": "a calculated one from the Alexandria database"}, "values": {"mean_charges_e": {"La": 1.58, "Mn": 0.82, "Pt": -0.7}, "charges_of_unlike_sites_e": {"Pt1": -0.65, "Pt2": -0.72, "Pt3": -0.72, "Pt4": -0.68}, "mean_basin_volumes_Å3": {"La": 19.4, "Mn": 14.6, "Pt": 19.9}}, "ground_state": {"method": "r²SCAN", "program": "our DFT code", "energy_above_hull_meV_per_atom": 68, "magnetic_order": "ferromagnetic", "kind_of_order_is_decided_in_this_method": false}, "notes_on_the_results": {"notes": ["The remaining notes are on the crystal's structure and ground state.", "The magnetic order is undecided, since the lowest states are too close to rank with confidence."]}, "run_times": {"this_property": ["Our DFT code, r²SCAN single point with Bader charges (12 atoms, 512 k-points, spin-polarised): 58 s on 16 vCPUs (AMD EPYC)."]}}